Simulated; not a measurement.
{"formula": "La2Ru2Ge2B", "space_group": "C2/m", "property": "orbital make-up of the electronic states", "method": {"name": "r²SCAN, with Löwdin's projections of the states", "program": "our DFT code", "known_error": "In our tests on 61 crystals, our DFT code and VASP agreed within 0.05 eV on a centre and 1 point on a share nine times in ten, but another choice of orbitals often changes a share by 10 to 60% of itself, and typically moves a centre by 0.1 eV, or by 0.3 for an early metal's d and 0.7 for a metal's p."}, "notes": ["Our DFT code projects the states on free atoms' orbitals, made orthogonal by Löwdin's method, and our own script averages over energy, so counts and shares are approximate.", "A shell's centre is the mean energy of the middle 80% of its filled states, over all its element's atoms, and its marks are the means around their 10% and 90% points. Its count includes its share of the bonds, so a formally empty shell has one too.", "Energies are from the Fermi level, and states are counted down to −12 eV, or −17 for La 5d, Ge 4s, Ge 4p and B 2p. A shell may have gaps between its marks, so its centre is a mean and needn't be a level. Weight in a distant band can pull a mark far out, and the centre too.", "Densities of states are of both spins, and are converged to about 5%, except beside narrow peaks and in dips. Those at the Fermi level are averaged over about 0.1 eV, so beside a steep edge they take in its tail.", "The rest of the states lies in shells that aren't named, such as most elements' outer s, or in no orbital, as between the atoms. Most metals' empty p shells aren't projected on, so their neighbours' counts and shares take in part of that weight.", "The d shell of La is wide enough to take in part of the neighbours' states, so its weight in the filled states and at the Fermi level can be too high.", "The f shell of La is empty in the free atom, so its count is mixed in from other states, and its weight in the filled states and at the Fermi level depends much on the projection."], "values": {"filled_shells": {"La 5d": {"electrons_per_atom": 2.0, "centre_eV": -2.47, "lower_mark_eV": -7.3, "upper_mark_eV": -0.4}, "La 4f": {"electrons_per_atom": 0.2, "centre_eV": -1.94, "lower_mark_eV": -5.2, "upper_mark_eV": -0.4}, "Ru 4d": {"electrons_per_atom": 7.3, "centre_eV": -2.65, "lower_mark_eV": -4.8, "upper_mark_eV": -1.0}, "Ge 4s": {"electrons_per_atom": 1.4, "centre_eV": -8.83, "lower_mark_eV": -9.6, "upper_mark_eV": -5.5}, "Ge 4p": {"electrons_per_atom": 2.7, "centre_eV": -2.85, "lower_mark_eV": -4.5, "upper_mark_eV": -0.9}, "B 2p": {"electrons_per_atom": 2.2, "centre_eV": -2.87, "lower_mark_eV": -4.2, "upper_mark_eV": -1.1}}, "states_at_the_fermi_level_per_eV_per_atom": 0.44, "mean_states_per_eV_per_atom_in_ranges_from_the_fermi_level": {"−1.5 to 0 eV": 0.63, "−0.3 to 0 eV": 0.4, "0 to 0.3 eV": 0.47, "0 to 1.5 eV": 0.51}, "shares_at_the_fermi_level_percent": {"La 5d": 42, "Ru 4d": 30, "Ge 4p": 11, "B 2p": 6, "La 4f": 3, "Ge 4s": 1, "the rest": 7}, "states_at_the_fermi_level_per_eV_per_atom_of_its_element": {"La 5d": 0.65, "La 4f": 0.051, "Ru 4d": 0.46, "Ge 4s": 0.019, "Ge 4p": 0.16, "B 2p": 0.17}}, "structure": {"cell": {"a": 11.506, "b": 4.337, "c": 7.377, "beta": 130.08}, "sites": [["La", "4i", 0.4409, 0, 0.1814], ["Ru", "4i", 0.2025, 0, 0.3121], ["Ge", "4i", 0.1754, 0, 0.6178], ["B", "2a", 0, 0, 0]], "relaxed_in": "r²SCAN", "starting_structure": "a calculated one from the Alexandria database"}, "ground_state": {"method": "r²SCAN", "program": "our DFT code", "energy_above_hull_meV_per_atom": 0, "magnetic_order": "none"}, "notes_on_the_results": {"notes": ["Within 1.5 eV of the Fermi level the density of states, per eV and atom and averaged over about 0.1 eV, is highest (0.85) at −1.40 eV. Within 1.5 eV of the Fermi level it is lowest (0.39) at −0.20 eV."]}, "run_times": {"this_property": ["Our DFT code, r²SCAN single point with density of states (7 atoms, 10×10×10 k-mesh, 18×18×18 k-mesh for the density of states): 67 s on 16 vCPUs (AMD EPYC)."]}}